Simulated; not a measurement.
{"formula": "Ni3TiSn2(PO4)6", "space_group": "R3", "property": "Mössbauer parameters", "of": {"nucleus": "119Sn"}, "method": {"name": "r²SCAN", "program": "dft", "known_error": "In our tests its isomer shifts missed 27 measured ones by 0.12 mm/s on average, and its splittings were typically a quarter off, and too large for tin(II)."}, "notes": ["The parameters are for atoms at rest. Velocities are for the γ ray of 23.87 keV. They are calculated without the U, on the structure and in the magnetic order that r²SCAN+U gave. The splitting has the sign of eQVzz, for the excited level's tabulated quadrupole moment Q of −132 mb (Stone, IAEA, INDC(NDS)-0833, 2021). A site's number counts its element's sites in the structure's order.", "The hyperfine field rests on the calculated magnetic order, leaves out its orbital and dipolar parts, and isn't given as a value. At Sb in Pd₂MnSb it was 15% too large (Phys. Rev. C 13, OSTI 7362589).", "The isomer shift is against CaSnO₃ or SnO₂, from the density at the nucleus by a straight line that is fitted to the measured shifts of 27 sites. How well it ranks similar crystals hasn't been tested.", "Spin–orbit coupling is left out, which can move the gradients at and beside Sn. In our tests it moved some heavy elements' by next to nothing, and Bi's in Bi₂Se₃ by over half.", "The gradients are those of the magnetic state, whose order, uneven filling of the orbitals or slight distortion can give a site a gradient or an asymmetry that the structure's symmetry forbids.", "The remaining notes are on the crystal's structure and ground state.", "In our tests on oxides of divalent Mn or Ni, the gap in r²SCAN with a U was mostly too narrow, by up to 1.8 eV.", "r²SCAN+U can choose the wrong magnetic order, or give one to a crystal that really has none."], "structure": {"cell": {"a": 8.617, "c": 20.288}, "sites": [["Ni", "3a", 0, 0, 0], ["Ni", "3a", 0, 0, 0.2044], ["Ni", "3a", 0, 0, 0.4971], ["Ti", "3a", 0, 0, 0.701], ["Sn", "3a", 0, 0, 0.3533], ["Sn", "3a", 0, 0, 0.8531], ["P", "9b", 0.0356, 0.3675, 0.2653], ["P", "9b", 0.038, 0.668, 0.7682], ["O", "9b", 0.003, 0.8347, 0.7763], ["O", "9b", 0.0141, 0.1812, 0.2821], ["O", "9b", 0.0151, 0.1975, 0.6594], ["O", "9b", 0.1251, 0.6682, 0.8317], ["O", "9b", 0.1331, 0.4537, 0.204], ["O", "9b", 0.1365, 0.6834, 0.7061], ["O", "9b", 0.162, 0.4918, 0.5913], ["O", "9b", 0.1614, 0.6704, 0.0908]], "relaxed_in": "r²SCAN+U (U = 2.4 eV on Ni and 1.4 eV on Ti)", "starting_structure": "a calculated one from the Alexandria database"}, "values": {"sites": {"Sn1": {"isomer_shift_mm_per_s": -0.06, "quadrupole_splitting_mm_per_s": 0.41, "Vzz_1e21_V_per_m2": -4.94, "asymmetry": 0, "Vzz_axis": "along c", "contact_hyperfine_field_T": null}, "Sn2": {"isomer_shift_mm_per_s": 0.07, "quadrupole_splitting_mm_per_s": 0.66, "Vzz_1e21_V_per_m2": -7.94, "asymmetry": 0, "Vzz_axis": "along c", "contact_hyperfine_field_T": null}}, "mean_isomer_shift_mm_per_s": 0.0}, "ground_state": {"method": "r²SCAN+U", "program": "dft", "energy_above_hull_meV_per_atom": 98, "magnetic_order": "ferrimagnetic"}, "notes_on_the_results": {"notes": ["At Sn1 the calculation gives a contact hyperfine field of +1.1 T, counted as positive along the crystal's net spin moment.", "At Sn2 the calculation gives a contact hyperfine field of −0.8 T, counted as positive along the crystal's net spin moment.", "By Löwdin's projections, Sn1's valence shell holds 0.80 s and 1.36 p electrons, of which the p orbital along the axis of Vzz holds 0.49 electrons, and the two across it 0.44 each on average; Sn2's valence shell holds 0.83 s and 1.34 p electrons, of which the p orbital along the axis of Vzz holds 0.49 electrons, and the two across it 0.42 each on average. These counts move charge from anions to cations, so they compare only between sites with like neighbours, and to about 0.03 electron. In our tests an imbalance of under 0.2 electron followed the gradient poorly. In a few test crystals an s electron was worth about +3.6 mm/s of shift, and a p electron −0.4."]}, "run_times": {"this_property": ["r²SCAN single point, 2 runs (36 atoms, spin-polarised): 13 s (3×3×3 k-mesh) and 33 s (98 k-points) on 16 vCPUs (AMD EPYC).", "r²SCAN single point with electric field gradients (36 atoms, 98 k-points, spin-polarised): 71 s on 16 vCPUs (AMD EPYC).", "r²SCAN single point (36 atoms, 98 k-points, spin-polarised): 49 s on 16 vCPUs (AMD EPYC).", "Together these used 44 vCPU-minutes."]}}